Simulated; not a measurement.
{"formula": "ScHf5Fe4", "space_group": "P4/mmm", "property": "plasma frequency and Fermi velocity", "method": {"name": "r²SCAN", "program": "The DFT code and BoltzTraP2 26.3.1", "known_error": "In our tests on 28 metals, its plasma frequencies missed the measured ones by 13% in the median and were mostly too high, most of all in the magnets Fe and FeSn, at 1.7 and 2.6 times the measured."}, "notes": ["BoltzTraP2 interpolated the bands from 144 irreducible k-points. The sums over the Fermi surface are at 300 K, without spin–orbit coupling. The plasma frequency is Drude's, unscreened. All electrons are taken to have one mean free path λ, which isn't calculated. Correlations that make electrons heavier are left out.", "These are the figures of the magnetic order that is given, and can change much with that order.", "The remaining notes are on the crystal's structure and ground state.", "r²SCAN puts the magnetic metals Cr, Fe and Co too low in energy beside many of their compounds, so one that has been made can seem unstable, most of all where that element is among its competing phases.", "r²SCAN can give a metal moments that are too large, or that the real one lacks, and can choose the wrong order."], "caution": "The crystal's structure or ground state is in some doubt; see the notes after the results.", "values": {"plasma_frequency_eV": 2.63, "rms_fermi_velocity_1e5_m_per_s": 3.57, "resistivity_times_mean_free_path_1e-16_ohm_m2": 28.9, "lowest_plasma_frequency_eV": 1.49, "highest_plasma_frequency_eV": 3.04, "resistivity_times_mean_free_path_along_best_axis_1e-16_ohm_m2": 21.9, "resistivity_times_mean_free_path_along_worst_axis_1e-16_ohm_m2": 82.2, "spin_polarisation_of_current_percent": 33}, "structure": {"cell": {"a": 3.141, "c": 17.333}, "sites": [["Sc", "1a", 0, 0, 0], ["Hf", "1d", 0.5, 0.5, 0.5], ["Hf", "2h", 0.5, 0.5, 0.1399], ["Hf", "2h", 0.5, 0.5, 0.3192], ["Fe", "2g", 0, 0, 0.2273], ["Fe", "2g", 0, 0, 0.4103]], "relaxed_in": "r²SCAN", "starting_structure": "a calculated one from the Alexandria database"}, "ground_state": {"method": "r²SCAN", "program": "dft", "energy_above_hull_meV_per_atom": 90, "magnetic_order": "ferromagnetic", "kind_of_order_is_decided_in_this_method": false}, "notes_on_the_results": {"notes": ["The plasma frequency is 3.04 eV in the ab plane and 1.49 along c, with a root mean square of 2.63.", "The resistivity times λ is 21.9 × 10⁻¹⁶ Ω m² in the ab plane and 82.2 along c, with a harmonic mean of 28.9.", "The mean plasma frequency is 2.14 eV for the majority spin and 1.52 eV for the minority spin, which add in squares. In these sums the two spins have 0.28 and 0.08 states per eV and atom, with root-mean-square velocities of 3.29 and 4.44 × 10⁵ m/s. With one relaxation time, the current's spin polarisation is 33%, in favour of the majority spin.", "The remaining notes are on the crystal's structure and ground state.", "The magnetic order is undecided, since the lowest states are too close to rank with confidence."]}, "run_times": {"this_property": ["r²SCAN single point with band energies, 3 runs (10 atoms, 484 k-points, spin-polarised): from 26 s (bands at 144 k-points) to 85 s (bands at 320 k-points) on 16 vCPUs, summing to 2.8 min.", "BoltzTraP2, band interpolation and Boltzmann transport, 2 runs (10 atoms): 5 s (18 bands, 63 irreducible k-points) and 7 s (19 bands, 144 irreducible k-points) on 4 vCPUs (AMD EPYC).", "Together these used 46 vCPU-minutes."]}}